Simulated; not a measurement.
{"formula": "Li2PtH2", "space_group": "Immm", "property": "optical response and colour of a metal", "method": {"name": "r²SCAN", "program": "dft", "known_error": "In our tests on 21 metals, its reflectance near 633 nm missed the measured one by 4 percentage points in the median, but by 19 to 28 in copper, TiN and AuAl₂, and in an earlier test by 38 in VN."}, "notes": ["The spectrum is that of independent particles, without local fields or spin–orbit coupling. The free electrons' damping isn't calculated, but taken as 0.1 eV. The transitions between bands are smeared by 0.1 eV, and their lifetimes, which would smooth peaks and dips, are left out.", "The lowest plasmon is taken as the first energy at which ε₁ rises through zero with an ε₂ under 2, or under 5 if that zero is sharp. The strongest peak of energy loss can lie far higher."], "structure": {"cell": {"a": 3.02, "b": 3.241, "c": 10.052}, "sites": [["Li", "4i", 0, 0, 0.3619], ["Pt", "2a", 0, 0, 0], ["H", "4i", 0, 0, 0.1641]], "relaxed_in": "r²SCAN", "starting_structure": "a calculated one from the Materials Project"}, "values": {"unscreened_plasma_energy_of_free_electrons_eV": 4.42, "least_unscreened_plasma_energy_over_polarisations_eV": 0.99, "polarisation_of_plasmon_and_onset": "along a", "lowest_plasmon_eV": 3.73, "interband_onset_eV": null, "width_of_clear_window_above_plasmon_eV": 0.0, "reflectance_percent": {"450 nm": 58, "550 nm": 63, "633 nm": 64, "650 nm": 64}, "permittivity_at_633_nm": {"ε1": -6.7, "ε2": 2.8}, "interband_ε2": {"0.5 eV": 31, "0.75 eV": 34, "1 eV": 33, "1.25 eV": 11, "1.5 eV": 5.5, "2 eV": 2.3, "3 eV": 0.91, "5 eV": 3.9}, "plasmonic_quality_−ε1/ε2_at_633_nm": 2.4, "colour_CIELAB": {"L*": 83, "a*": -2, "b*": 5, "C*": 5}, "sunlight_absorbed_by_an_opaque_piece_percent": 40, "daylight_through_a_10_nm_film_percent": 61, "width_of_hyperbolic_range_eV": 2.71, "absorption_of_a_small_sphere_in_water_um2_per_um3": {"400 to 700 nm": 51, "700 to 1350 nm": 1.9}, "mean_interband_ε2_from_800_to_2500_nm": 23}, "ground_state": {"method": "r²SCAN", "program": "dft", "energy_above_hull_meV_per_atom": 0, "magnetic_order": "none"}, "notes_on_the_results": {"notes": ["A reflectance is a flat surface's at normal incidence, and the colour is that of its mirror reflection in daylight. They and ε are means over polarisations. The film is free-standing, and the sunlight is AM1.5G. The sphere is far smaller than the wavelength, and a value for a range is a mean over photon energy.", "The crystal is so anisotropic that the film is calculated from the whole tensor of ε, and not from its mean. The film's value is the daylight that passes through flat grains which are much wider than the wavelength, averaged over all their orientations, for unpolarised light that falls face on. A single crystal 10 nm thick would pass 33 to 78%, depending on its orientation. A film whose grains are far smaller than its thickness would pass 57%, by Bruggeman's effective medium. We haven't tested either model of the grains against a measured film, and grains of a size between them can give a value outside both.", "The free electrons' plasma energy is 4.42 eV (5.9 along a, 4.8 along b and 1.0 along c). The plasmon is given for light polarised along a, where the crystal conducts best. With the transitions between bands, the lowest plasmon lies at 3.73 eV, where that polarisation's ε₁ rises through zero and ε₂, with the free electrons' part, is 1.6. By axis, the lowest plasmons are: 3.73 eV along a, 3.74 eV (a zero at 0.60 eV is too damped) along b and none under 8 eV (a zero at 0.35 eV is too damped) along c.", "Up to 8 eV, the mean ε₂ of the transitions between bands has a local peak of 4.6 at 6.0 eV. For light polarised along a, the ε₂ of the transitions between bands is already over 1 at 0.3 eV, the lowest energy that is looked at, so no onset is given. It is over 1 at the plasmon, so no clear window, in which it would stay under 1, opens there.", "At 633 nm, by axis, ε is −12 + 2.5i along a, −14 + 5.7i along b and 6.0 + 0.25i along c. Depending on the polarisation, it reflects 90% along a, 83% along b and 18% along c, a contrast of 72 points.", "Between 0.5 and 5 eV, a small sphere of it in water absorbs with its most prominent peak at 2.91 eV, where its cross-section for each volume is 139 μm² per μm³ and ε is −3.6 + 1.3i for the polarisation that absorbs most. The sphere's plasmon needs ε₁ near −3.5 and a small ε₂.", "From 0.61 eV to 3.32 eV the crystal is hyperbolic: ε₁ is negative for one polarisation and positive for another, and in both larger in size than ε₂. The loss matters least at 1.48 eV, where ε is −24 + 4.7i along a, −24 + 14i along b and 5.3 + 0.32i along c. Its lower end is set by the negative ε₁, and just beyond it ε is −101 + 102i along a. Its upper end is set by the negative ε₁, and just beyond it ε is −1.3 + 1.3i along b."]}, "run_times": {"this_property": ["r²SCAN single point with independent-particle optics (5 atoms, 1,200 k-points, 23 empty bands): 8.2 min on 4 vCPUs (AMD EPYC)."]}}